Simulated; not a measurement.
{"material": "monolayer SnS on Ti(10-11)", "family": "contacts to monolayer semiconductors", "design": {"channel": "SnS", "contact": "Ti", "face": "(10-11)"}, "system": "monolayer SnS on Ti(10-11)", "channel": "SnS", "contact": "Ti", "contact_structure": "hcp", "contact_face": "(10-11)", "method": "One unstrained sheet on a slab of the contact, relaxed in r²SCAN+rVV10 by our DFT code, with 0.1 eV of Gaussian smearing, from a structure that the learned potential PET-MAD had chosen and relaxed. The Fermi level and the electrostatic potential are from r²SCAN+rVV10 single points in our DFT code. The work of separation is from r²SCAN+rVV10 single points on the whole and its two parts, in our DFT code. The free sheet's HSE06 band edges, from our DFT code, with corrections for spin–orbit coupling and the k-mesh from r²SCAN+rVV10 in VASP 6.6.1 (our patched build), are placed by the electrostatic potential at the sheet's innermost atoms. The values are the cells' weighted mean.", "check_against_measurements": {"summary": "Against published spectra of 18 monolayers on clean conductors (such as those of Bruix et al.), hole barriers were 0.20 eV off (root mean square, and 0.64 at worst), and the change from one channel to another 0.13 eV off, while three monolayer transistors' electron barriers (Xing et al. and Liu et al.) were 0.16 to 0.63 eV under the calculated ones. The change from one contact to another is much less sure: in those spectra it was 0.23 eV off, no better than predicting no change (0.20), and in devices, mostly of thicker flakes that were calculated as one sheet, it was 0.34 eV off against 0.42, a gain that rests on one laboratory's series, with only 5 of 14 large calculated changes measured at half their size or more. One more measured contact gave no result, as its relaxation didn't settle. A later comparison, with one spectrum each of MoSSe, WSSe, PtTe₂, phosphorene, arsenene and PbI₂ (such as that of Sakano et al.), was worse: their hole barriers were 0.38 eV off (0.73 for phosphorene), and a change of channel 0.41 eV, against 0.73 for predicting none. Beyond those, only the dichalcogenides of Mo and W, PtSe₂, InSe and GaSe were compared. The other properties, the metallic compounds and most of the other contacts weren't.", "properties": {"electron barrier": {"bar": "missed, with an error of 0.23 eV in a change of contact in spectra, against 0.20 for predicting no change, though it met the bar in devices and, over all the spectra, for a change of channel", "least_change_taken_as_resolved": "0.45 eV"}, "hole barrier": {"bar": "missed, with an error of 0.23 eV in a change of contact in spectra, against 0.20 for predicting no change, though it met the bar in devices and, over all the spectra, for a change of channel", "least_change_taken_as_resolved": "0.45 eV"}}, "failed": {"a barrier's change between two contacts, against spectra": "an error in a change of 0.23 eV, against a bar of 0.40 and 0.20 for predicting no change, though it beat that against devices"}}, "limits": "This is an ideal, clean and static contact to an undoped sheet, unlike a metal that is evaporated straight onto one. The free sheet's edges are moved rigidly, which leaves out the contact's screening of the gap and the mixing of their states. Barriers read from transistors can be far lower. Only pure Fe, Co and Ni have spin, and no charge density wave is looked for, though a contact's free top layer can relax into one. The sheet can shift one thin slab's work function by up to about 0.3 eV.", "caution": "Some of these results are doubtful; see the notes after them.", "definitions": "The electron barrier is the sheet's conduction edge less the Fermi level, and the hole barrier the Fermi level less its valence edge. The spacing is between the two facing planes of atoms. Each element of the sheet's lower face counts as a plane of its own, and the spacing is to the mean height of whichever lies lower. The work of separation parts the two without letting either relax.", "free_sheet": {"structure": "puckered", "lattice_A": [3.959, 4.351], "ionisation_energy_eV": 5.134, "electron_affinity_eV": 2.996}, "values": {"electron_barrier_eV": 0.841, "hole_barrier_eV": 1.297, "work_function_of_slab_underside_eV": 4.15, "vacuum_level_change_on_adding_sheet_eV": 0.218, "rigid_work_of_separation_J_per_m2": 5.126, "spacing_between_outer_planes_A": 1.423}, "cells": [{"contact_thickness": "8 planes", "contact_strains": [0.0008, -0.0094], "area_A2": 137.8, "weight": 0.5, "values": {"electron_barrier_eV": 0.895, "hole_barrier_eV": 1.243, "work_function_of_slab_underside_eV": 4.144, "vacuum_level_change_on_adding_sheet_eV": 0.117, "rigid_work_of_separation_J_per_m2": 5.322, "spacing_between_outer_planes_A": 1.315}, "largest_force_eV_per_A": 0.037, "structure_from_learned_potential": {"cell_A": [[0.0, 8.701, 0.0], [-15.837, -4.351, 0.0], [0.0, 0.0, 27.153]], "symbols": ["Sn", "Sn", "S", "S", "Sn", "Sn", "S", "S", "Sn", "Sn", "S", "S", "Sn", "Sn", "S", "S", "Sn", "Sn", "S", "S", "Sn", "Sn", "S", "S", "Sn", "Sn", "S", "S", "Sn", "Sn", "S", "S", "Ti", "Ti", "Ti", "Ti", "Ti", "Ti", "Ti", "Ti", "Ti", "Ti", "Ti", "Ti", "Ti", "Ti", "Ti", "Ti", "Ti", "Ti", "Ti", "Ti", "Ti", "Ti", "Ti", "Ti", "Ti", "Ti", "Ti", "Ti", "Ti", "Ti", "Ti", "Ti", "Ti", "Ti", "Ti", "Ti", "Ti", "Ti", "Ti", "Ti", "Ti", "Ti", "Ti", "Ti", "Ti", "Ti", "Ti", "Ti", "Ti", "Ti", "Ti", "Ti", "Ti", "Ti", "Ti", "Ti", "Ti", "Ti", "Ti", "Ti", "Ti", "Ti", "Ti", "Ti", "Ti", "Ti", "Ti", "Ti", "Ti", "Ti", "Ti", "Ti"], "positions_A": [[-14.452, 5.458, 16.307], [-11.787, 8.267, 20.153], [-13.675, 7.024, 18.928], [-12.056, 7.269, 14.446], [-12.492, 10.596, 15.88], [-12.159, 12.145, 18.426], [-14.211, 10.844, 19.419], [-11.993, 12.932, 14.264], [-9.394, 5.438, 16.352], [-7.916, 8.184, 19.101], [-9.693, 6.668, 19.968], [-8.516, 8.294, 16.094], [-11.005, 8.784, 17.39], [-8.258, 13.047, 18.994], [-9.984, 10.718, 18.837], [-8.998, 11.563, 15.448], [-6.498, 5.544, 16.035], [-3.931, 8.618, 18.45], [-6.18, 6.291, 18.418], [-4.388, 8.462, 15.697], [-6.578, 10.295, 16.39], [-3.755, 12.928, 18.664], [-5.981, 11.489, 18.485], [-4.257, 11.575, 15.417], [-3.054, 5.333, 15.961], [-0.004, 8.553, 18.931], [-1.975, 7.053, 18.25], [0.506, 7.365, 15.583], [-1.603, 10.213, 15.833], [0.409, 13.093, 18.424], [-2.289, 10.673, 18.168], [0.835, 12.968, 15.633], [-10.56, 2.469, 13.736], [-5.292, 4.306, 13.884], [-0.366, 5.744, 14.12], [-10.254, -0.039, 14.353], [-5.246, 1.32, 13.907], [-0.06, 2.874, 13.981], [-10.354, -2.92, 13.794], [-5.273, -1.608, 14.004], [-0.245, 0.047, 13.891], [-13.793, 2.888, 13.579], [-8.032, 4.285, 13.759], [-2.909, 5.8, 13.298], [-13.47, 0.27, 13.739], [-7.914, 1.398, 13.811], [-2.743, 2.948, 13.564], [-13.593, -2.91, 13.524], [-7.946, -1.549, 14.006], [-2.886, -0.09, 13.674], [-11.778, 4.351, 11.721], [-6.499, 5.801, 11.721], [-1.22, 7.251, 11.721], [-11.778, 1.45, 11.721], [-6.499, 2.9, 11.721], [-1.22, 4.351, 11.721], [-11.778, -1.45, 11.721], [-6.499, 0.0, 11.721], [-1.22, 1.45, 11.721], [-14.621, 4.351, 11.379], [-9.342, 5.801, 11.379], [-4.063, 7.251, 11.379], [-14.621, 1.45, 11.379], [-9.342, 2.9, 11.379], [-4.063, 4.351, 11.379], [-14.621, -1.45, 11.379], [-9.342, 0.0, 11.379], [-4.063, 1.45, 11.379], [-12.998, -2.9, 9.462], [-7.719, -1.45, 9.462], [-2.44, 0.0, 9.462], [-12.998, 2.9, 9.462], [-7.719, 4.351, 9.462], [-2.44, 5.801, 9.462], [-12.998, 0.0, 9.462], [-7.719, 1.45, 9.462], [-2.44, 2.9, 9.462], [-0.004, 1.45, 9.053], [-10.562, -1.45, 9.053], [-5.283, 0.0, 9.053], [-0.004, 7.251, 9.053], [-10.562, 4.351, 9.053], [-5.283, 5.801, 9.053], [-0.004, 4.351, 9.053], [-10.562, 1.45, 9.053], [-5.283, 2.9, 9.053], [-14.218, -1.45, 7.335], [-8.939, 0.0, 7.335], [-3.66, 1.45, 7.335], [-14.218, 4.351, 7.335], [-8.939, 5.801, 7.335], [-3.66, 7.251, 7.335], [-14.218, 1.45, 7.335], [-8.939, 2.9, 7.335], [-3.66, 4.351, 7.335], [-1.223, 2.9, 7.0], [-11.782, 0.0, 7.0], [-6.502, 1.45, 7.0], [-1.223, 0.0, 7.0], [-11.782, -2.9, 7.0], [-6.502, -1.45, 7.0], [-1.223, 5.801, 7.0], [-11.782, 2.9, 7.0], [-6.502, 4.351, 7.0]]}, "structure_after_dft": {"cell_A": [[0.0, 8.701, 0.0], [-15.837, -4.351, 0.0], [0.0, 0.0, 27.153]], "symbols": ["Sn", "Sn", "S", "S", "Sn", "Sn", "S", "S", "Sn", "Sn", "S", "S", "Sn", "Sn", "S", "S", "Sn", "Sn", "S", "S", "Sn", "Sn", "S", "S", "Sn", "Sn", "S", "S", "Sn", "Sn", "S", "S", "Ti", "Ti", "Ti", "Ti", "Ti", "Ti", "Ti", "Ti", "Ti", "Ti", "Ti", "Ti", "Ti", "Ti", "Ti", "Ti", "Ti", "Ti", "Ti", "Ti", "Ti", "Ti", "Ti", "Ti", "Ti", "Ti", "Ti", "Ti", "Ti", "Ti", "Ti", "Ti", "Ti", "Ti", "Ti", "Ti", "Ti", "Ti", "Ti", "Ti", "Ti", "Ti", "Ti", "Ti", "Ti", "Ti", "Ti", "Ti", "Ti", "Ti", "Ti", "Ti", "Ti", "Ti", "Ti", "Ti", "Ti", "Ti", "Ti", "Ti", "Ti", "Ti", "Ti", "Ti", "Ti", "Ti", "Ti", "Ti", "Ti", "Ti", "Ti", "Ti"], "positions_A": [[-14.588, 5.514, 16.281], [-11.5, 8.512, 20.775], [-12.782, 7.436, 18.766], [-12.095, 7.306, 14.278], [-12.293, 10.096, 15.772], [-12.265, 11.9, 18.037], [-14.288, 10.939, 19.259], [-12.004, 12.927, 14.363], [-9.506, 5.622, 16.446], [-7.997, 8.437, 18.917], [-9.361, 6.984, 20.527], [-8.324, 8.68, 15.645], [-10.709, 8.3, 17.414], [-8.411, 13.501, 19.164], [-10.483, 10.307, 19.149], [-9.192, 11.792, 15.496], [-6.58, 5.804, 16.047], [-3.997, 8.689, 18.409], [-6.321, 6.324, 18.502], [-4.471, 8.575, 15.663], [-6.658, 11.432, 16.057], [-3.91, 12.904, 18.653], [-6.128, 11.471, 18.423], [-4.123, 11.677, 15.473], [-3.137, 5.533, 16.005], [-0.076, 8.733, 18.938], [-1.936, 7.201, 18.156], [0.744, 7.353, 15.54], [-1.656, 10.122, 15.817], [0.761, 13.014, 18.421], [-2.388, 10.71, 18.131], [0.815, 12.926, 15.667], [-10.611, 2.447, 13.735], [-5.336, 4.34, 13.901], [-0.334, 5.731, 14.14], [-10.218, -0.087, 14.234], [-5.261, 1.388, 13.943], [-0.107, 2.838, 13.96], [-10.418, -2.894, 13.83], [-5.249, -1.586, 13.958], [-0.217, -0.012, 13.849], [-13.659, 2.823, 13.529], [-8.094, 4.344, 13.669], [-2.868, 5.817, 13.298], [-13.615, 0.166, 13.568], [-7.926, 1.476, 13.82], [-2.758, 3.021, 13.567], [-13.583, -2.959, 13.503], [-7.932, -1.55, 13.856], [-2.875, -0.127, 13.659], [-11.778, 4.351, 11.702], [-6.499, 5.801, 11.702], [-1.22, 7.251, 11.702], [-11.778, 1.45, 11.702], [-6.499, 2.9, 11.702], [-1.22, 4.351, 11.702], [-11.778, -1.45, 11.702], [-6.499, 0.0, 11.702], [-1.22, 1.45, 11.702], [-14.621, 4.351, 11.377], [-9.342, 5.801, 11.377], [-4.063, 7.251, 11.377], [-14.621, 1.45, 11.377], [-9.342, 2.9, 11.377], [-4.063, 4.351, 11.377], [-14.621, -1.45, 11.377], [-9.342, 0.0, 11.377], [-4.063, 1.45, 11.377], [-12.998, -2.9, 9.463], [-7.719, -1.45, 9.463], [-2.44, 0.0, 9.463], [-12.998, 2.9, 9.463], [-7.719, 4.351, 9.463], [-2.44, 5.801, 9.463], [-12.998, 0.0, 9.463], [-7.719, 1.45, 9.463], [-2.44, 2.9, 9.463], [-0.004, 1.45, 9.125], [-10.562, -1.45, 9.125], [-5.283, 0.0, 9.125], [-0.004, 7.251, 9.125], [-10.562, 4.351, 9.125], [-5.283, 5.801, 9.125], [-0.004, 4.351, 9.125], [-10.562, 1.45, 9.125], [-5.283, 2.9, 9.125], [-14.218, -1.45, 7.34], [-8.939, 0.0, 7.34], [-3.66, 1.45, 7.34], [-14.218, 4.351, 7.34], [-8.939, 5.801, 7.34], [-3.66, 7.251, 7.34], [-14.218, 1.45, 7.34], [-8.939, 2.9, 7.34], [-3.66, 4.351, 7.34], [-1.223, 2.9, 6.994], [-11.782, 0.0, 6.994], [-6.502, 1.45, 6.994], [-1.223, 0.0, 6.994], [-11.782, -2.9, 6.994], [-6.502, -1.45, 6.994], [-1.223, 5.801, 6.994], [-11.782, 2.9, 6.994], [-6.502, 4.351, 6.994]]}}, {"contact_thickness": "10 planes", "contact_strains": [0.0008, -0.0094], "area_A2": 137.8, "weight": 0.5, "values": {"electron_barrier_eV": 0.786, "hole_barrier_eV": 1.352, "work_function_of_slab_underside_eV": 4.157, "vacuum_level_change_on_adding_sheet_eV": 0.319, "rigid_work_of_separation_J_per_m2": 4.931, "spacing_between_outer_planes_A": 1.531}, "largest_force_eV_per_A": 0.03, "structure_from_learned_potential": {"cell_A": [[0.0, 8.701, 0.0], [-15.837, -4.351, 0.0], [0.0, 0.0, 29.341]], "symbols": ["Sn", "Sn", "S", "S", "Sn", "Sn", "S", "S", "Sn", "Sn", "S", "S", "Sn", "Sn", "S", "S", "Sn", "Sn", "S", "S", "Sn", "Sn", "S", "S", "Sn", "Sn", "S", "S", "Sn", "Sn", "S", "S", "Ti", "Ti", "Ti", "Ti", "Ti", "Ti", "Ti", "Ti", "Ti", "Ti", "Ti", "Ti", "Ti", "Ti", "Ti", "Ti", "Ti", "Ti", "Ti", "Ti", "Ti", "Ti", "Ti", "Ti", "Ti", "Ti", "Ti", "Ti", "Ti", "Ti", "Ti", "Ti", "Ti", "Ti", "Ti", "Ti", "Ti", "Ti", "Ti", "Ti", "Ti", "Ti", "Ti", "Ti", "Ti", "Ti", "Ti", "Ti", "Ti", "Ti", "Ti", "Ti", "Ti", "Ti", "Ti", "Ti", "Ti", "Ti", "Ti", "Ti", "Ti", "Ti", "Ti", "Ti", "Ti", "Ti", "Ti", "Ti", "Ti", "Ti", "Ti", "Ti", "Ti", "Ti", "Ti", "Ti", "Ti", "Ti", "Ti", "Ti", "Ti", "Ti", "Ti", "Ti", "Ti", "Ti", "Ti", "Ti", "Ti", "Ti"], "positions_A": [[-26.224, 3.602, 19.846], [-25.012, 7.494, 21.578], [-26.684, 5.53, 21.379], [-24.893, 5.491, 18.071], [-25.346, 8.036, 18.59], [-23.59, 11.639, 21.241], [-27.325, 8.665, 22.341], [-24.972, 10.562, 17.458], [-22.962, 3.405, 18.428], [-20.893, 6.166, 21.056], [-23.122, 5.366, 21.834], [-21.437, 5.622, 18.352], [-22.384, 8.323, 18.302], [-20.254, 10.864, 20.675], [-21.828, 8.57, 20.634], [-20.251, 10.893, 18.02], [-18.477, 5.088, 17.973], [-16.305, 6.469, 20.674], [-18.27, 4.194, 20.416], [-15.283, 5.486, 18.044], [-18.272, 8.245, 18.185], [-16.439, 11.086, 20.603], [-18.262, 9.179, 20.524], [-16.582, 10.996, 17.959], [-12.635, 4.069, 18.372], [-12.534, 5.963, 20.757], [-14.646, 5.117, 21.882], [-12.112, 6.94, 16.582], [-14.784, 8.396, 18.238], [-12.996, 11.298, 21.116], [-14.374, 8.394, 20.548], [-12.161, 10.001, 17.358], [-10.394, 2.37, 16.171], [-5.177, 5.146, 16.186], [-0.182, 5.242, 16.115], [-10.333, -0.361, 16.692], [-5.166, 2.324, 16.238], [-0.352, 2.461, 16.251], [-10.743, -3.608, 16.15], [-5.189, -0.54, 16.383], [-0.191, -0.47, 16.304], [-13.309, 2.865, 15.798], [-7.96, 4.294, 15.982], [-2.65, 6.466, 16.349], [-13.448, 0.002, 15.811], [-7.72, 1.194, 16.094], [-2.814, 3.232, 15.681], [-13.775, -3.162, 16.01], [-7.848, -1.55, 15.696], [-2.741, 0.229, 15.414], [-11.778, 4.351, 13.906], [-6.499, 5.801, 13.906], [-1.22, 7.251, 13.906], [-11.778, 1.45, 13.906], [-6.499, 2.9, 13.906], [-1.22, 4.351, 13.906], [-11.778, -1.45, 13.906], [-6.499, 0.0, 13.906], [-1.22, 1.45, 13.906], [-14.621, 4.351, 13.668], [-9.342, 5.801, 13.668], [-4.063, 7.251, 13.668], [-14.621, 1.45, 13.668], [-9.342, 2.9, 13.668], [-4.063, 4.351, 13.668], [-14.621, -1.45, 13.668], [-9.342, 0.0, 13.668], [-4.063, 1.45, 13.668], [-12.998, -2.9, 11.713], [-7.719, -1.45, 11.713], [-2.44, 0.0, 11.713], [-12.998, 2.9, 11.713], [-7.719, 4.351, 11.713], [-2.44, 5.801, 11.713], [-12.998, 0.0, 11.713], [-7.719, 1.45, 11.713], [-2.44, 2.9, 11.713], [-0.004, 1.45, 11.362], [-10.562, -1.45, 11.362], [-5.283, 0.0, 11.362], [-0.004, 7.251, 11.362], [-10.562, 4.351, 11.362], [-5.283, 5.801, 11.362], [-0.004, 4.351, 11.362], [-10.562, 1.45, 11.362], [-5.283, 2.9, 11.362], [-14.218, -1.45, 9.458], [-8.939, 0.0, 9.458], [-3.66, 1.45, 9.458], [-14.218, 4.351, 9.458], [-8.939, 5.801, 9.458], [-3.66, 7.251, 9.458], [-14.218, 1.45, 9.458], [-8.939, 2.9, 9.458], [-3.66, 4.351, 9.458], [-1.223, 2.9, 9.049], [-11.782, 0.0, 9.049], [-6.502, 1.45, 9.049], [-1.223, 0.0, 9.049], [-11.782, -2.9, 9.049], [-6.502, -1.45, 9.049], [-1.223, 5.801, 9.049], [-11.782, 2.9, 9.049], [-6.502, 4.351, 9.049], [-15.438, 0.0, 7.33], [-10.158, 1.45, 7.33], [-4.879, 2.9, 7.33], [-15.438, -2.9, 7.33], [-10.158, -1.45, 7.33], [-4.879, 0.0, 7.33], [-15.438, 2.9, 7.33], [-10.158, 4.351, 7.33], [-4.879, 5.801, 7.33], [-2.443, 4.351, 7.0], [-13.001, 1.45, 7.0], [-7.722, 2.9, 7.0], [-2.443, 1.45, 7.0], [-13.001, -1.45, 7.0], [-7.722, 0.0, 7.0], [-2.443, 7.251, 7.0], [-13.001, 4.351, 7.0], [-7.722, 5.801, 7.0]]}, "structure_after_dft": {"cell_A": [[0.0, 8.701, 0.0], [-15.837, -4.351, 0.0], [0.0, 0.0, 29.341]], "symbols": ["Sn", "Sn", "S", "S", "Sn", "Sn", "S", "S", "Sn", "Sn", "S", "S", "Sn", "Sn", "S", "S", "Sn", "Sn", "S", "S", "Sn", "Sn", "S", "S", "Sn", "Sn", "S", "S", "Sn", "Sn", "S", "S", "Ti", "Ti", "Ti", "Ti", "Ti", "Ti", "Ti", "Ti", "Ti", "Ti", "Ti", "Ti", "Ti", "Ti", "Ti", "Ti", "Ti", "Ti", "Ti", "Ti", "Ti", "Ti", "Ti", "Ti", "Ti", "Ti", "Ti", "Ti", "Ti", "Ti", "Ti", "Ti", "Ti", "Ti", "Ti", "Ti", "Ti", "Ti", "Ti", "Ti", "Ti", "Ti", "Ti", "Ti", "Ti", "Ti", "Ti", "Ti", "Ti", "Ti", "Ti", "Ti", "Ti", "Ti", "Ti", "Ti", "Ti", "Ti", "Ti", "Ti", "Ti", "Ti", "Ti", "Ti", "Ti", "Ti", "Ti", "Ti", "Ti", "Ti", "Ti", "Ti", "Ti", "Ti", "Ti", "Ti", "Ti", "Ti", "Ti", "Ti", "Ti", "Ti", "Ti", "Ti", "Ti", "Ti", "Ti", "Ti", "Ti", "Ti"], "positions_A": [[-26.209, 3.717, 19.772], [-25.042, 7.626, 21.573], [-26.678, 5.613, 21.347], [-24.819, 5.622, 17.904], [-25.423, 8.115, 18.598], [-23.592, 11.875, 21.174], [-27.36, 8.769, 22.34], [-24.869, 10.589, 17.54], [-22.859, 3.827, 18.408], [-20.874, 6.504, 21.44], [-23.141, 5.539, 21.957], [-21.391, 5.926, 18.849], [-22.418, 8.232, 18.357], [-20.394, 10.918, 20.656], [-21.955, 8.819, 20.73], [-20.336, 10.868, 17.961], [-18.478, 5.403, 17.879], [-16.279, 6.68, 20.64], [-18.297, 4.613, 20.208], [-15.283, 5.628, 18.03], [-18.031, 8.469, 18.111], [-16.579, 11.334, 20.52], [-18.305, 9.314, 20.442], [-16.695, 11.185, 17.911], [-12.658, 4.156, 18.315], [-12.506, 6.042, 20.684], [-14.622, 5.295, 21.83], [-12.088, 6.966, 16.485], [-14.79, 8.619, 18.182], [-12.984, 11.407, 21.064], [-14.301, 8.601, 20.473], [-12.082, 10.022, 17.491], [-10.454, 2.368, 16.096], [-5.153, 4.905, 16.182], [-0.091, 5.461, 16.062], [-10.288, -0.376, 16.64], [-5.145, 1.992, 16.41], [-0.264, 2.643, 16.175], [-10.669, -3.535, 16.154], [-5.269, -0.822, 16.167], [-0.319, -0.27, 16.274], [-13.353, 2.858, 15.831], [-7.978, 4.292, 15.934], [-2.725, 6.388, 16.249], [-13.324, 0.108, 15.808], [-7.799, 1.2, 15.851], [-2.897, 3.112, 15.759], [-13.797, -3.109, 15.988], [-7.884, -1.529, 15.672], [-2.877, 0.182, 15.42], [-11.778, 4.351, 13.898], [-6.499, 5.801, 13.898], [-1.22, 7.251, 13.898], [-11.778, 1.45, 13.898], [-6.499, 2.9, 13.898], [-1.22, 4.351, 13.898], [-11.778, -1.45, 13.898], [-6.499, 0.0, 13.898], [-1.22, 1.45, 13.898], [-14.621, 4.351, 13.634], [-9.342, 5.801, 13.634], [-4.063, 7.251, 13.634], [-14.621, 1.45, 13.634], [-9.342, 2.9, 13.634], [-4.063, 4.351, 13.634], [-14.621, -1.45, 13.634], [-9.342, 0.0, 13.634], [-4.063, 1.45, 13.634], [-12.998, -2.9, 11.703], [-7.719, -1.45, 11.703], [-2.44, 0.0, 11.703], [-12.998, 2.9, 11.703], [-7.719, 4.351, 11.703], [-2.44, 5.801, 11.703], [-12.998, 0.0, 11.703], [-7.719, 1.45, 11.703], [-2.44, 2.9, 11.703], [-0.004, 1.45, 11.372], [-10.562, -1.45, 11.372], [-5.283, 0.0, 11.372], [-0.004, 7.251, 11.372], [-10.562, 4.351, 11.372], [-5.283, 5.801, 11.372], [-0.004, 4.351, 11.372], [-10.562, 1.45, 11.372], [-5.283, 2.9, 11.372], [-14.218, -1.45, 9.464], [-8.939, 0.0, 9.464], [-3.66, 1.45, 9.464], [-14.218, 4.351, 9.464], [-8.939, 5.801, 9.464], [-3.66, 7.251, 9.464], [-14.218, 1.45, 9.464], [-8.939, 2.9, 9.464], [-3.66, 4.351, 9.464], [-1.223, 2.9, 9.125], [-11.782, 0.0, 9.125], [-6.502, 1.45, 9.125], [-1.223, 0.0, 9.125], [-11.782, -2.9, 9.125], [-6.502, -1.45, 9.125], [-1.223, 5.801, 9.125], [-11.782, 2.9, 9.125], [-6.502, 4.351, 9.125], [-15.438, 0.0, 7.336], [-10.158, 1.45, 7.336], [-4.879, 2.9, 7.336], [-15.438, -2.9, 7.336], [-10.158, -1.45, 7.336], [-4.879, 0.0, 7.336], [-15.438, 2.9, 7.336], [-10.158, 4.351, 7.336], [-4.879, 5.801, 7.336], [-2.443, 4.351, 6.99], [-13.001, 1.45, 6.99], [-7.722, 2.9, 6.99], [-2.443, 1.45, 6.99], [-13.001, -1.45, 6.99], [-7.722, 0.0, 6.99], [-2.443, 7.251, 6.99], [-13.001, 4.351, 6.99], [-7.722, 5.801, 6.99]]}}], "notes_on_the_results": {"notes": ["in the first cell, the contact's top atoms have rearranged, by up to 0.46 Å over the learned potential's relaxation and DFT's, while the slab's underside was held flat, so the barriers and the step in the vacuum level include any change that this makes in the contact", "in the first cell, the atoms of the sheet's lowest plane lie from 0.33 to 1.72 Å over the contact's top plane, and the barriers are means over places that differ by up to 0.58 eV", "in the second cell, the contact's top atoms have rearranged, by up to 0.71 Å over the learned potential's relaxation and DFT's, while the slab's underside was held flat, so the barriers and the step in the vacuum level include any change that this makes in the contact", "in the second cell, the atoms of the sheet's lowest plane lie from 0.24 to 2.61 Å over the contact's top plane, and the barriers are means over places that differ by up to 0.30 eV", "a bond in the sheet has changed by over 10%, so the barriers only say where the free sheet's edges would lie"]}, "run_times": ["starting structure from the learned potential PET-MAD, 2 runs (104 to 122 atoms): 170 to 219 s each on 16 vCPUs (AMD EPYC).", "r²SCAN+rVV10 relaxation in our DFT code, 3 runs (104 to 122 atoms): 865 to 3,768 s each on 60 vCPUs (AMD EPYC, Intel Xeon).", "r²SCAN+rVV10 single point in our DFT code, 2 runs (104 to 122 atoms): 238 to 443 s each on 60 vCPUs (AMD EPYC).", "r²SCAN+rVV10 single points on the whole and its two parts in our DFT code, 2 runs (104 to 122 atoms): 227 to 252 s each on 60 vCPUs (AMD EPYC, Intel Xeon)."]}